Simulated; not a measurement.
{"molecule": "ZrCl(NMe2)2", "what": "How chlorobis(dimethylamido)zirconium ionises, takes up an electron and breaks into ions, in the gas", "formula": "C4H12ClN2Zr", "ligands": {"NMe2": "dimethylamido"}, "about": "Each species is calculated as one molecule in vacuum, in its lowest form found. Molecules are chosen to fill series, and some have never been made.", "series": ["The ions of MCl(NMe2)2, in the gas", "The ions of Zr(NMe2)2X, in the gas", "The ions of ZrClX2, in the gas", "The ions of ZrClₙ(NMe2)2, in the gas", "The ions of ZrCl₃₋ₙ(NMe2)ₙ, in the gas", "The ions of ZrCl(NMe2)ₙ, in the gas", "Ions by the loss of Cl from MCl(NMe2)2, in the gas", "Ions by the loss of X from Zr(NMe2)2X, in the gas", "Ions by the loss of Cl from ZrClX2, in the gas", "Ions by the loss of Cl from ZrCl₃₋ₙ(NMe2)ₙ, in the gas", "Ions by the loss of Cl from ZrCl(NMe2)ₙ, in the gas", "Ions by the loss of NMe2 from MCl(NMe2)2, in the gas", "Ions by the loss of NMe2 from Zr(NMe2)2X, in the gas", "Ions by the loss of X from ZrClX2, in the gas", "Ions by the loss of NMe2 from ZrClₙ(NMe2)2, in the gas", "Ions by the loss of NMe2 from ZrCl₃₋ₙ(NMe2)ₙ, in the gas"], "method": {"program": "PySCF 2.15.1, with density fitting. Our own code converges most of its orbitals, by direct minimisation, moves the atoms, and does some of its sums in a faster order.", "structures": "Relaxed in ωB97X-D3(BJ) and def2-TZVP (def2-SVP on C and H past 12 atoms), with core potentials beyond Kr, and with diffuse s and p functions for an anion. Differences of its forces gave the harmonic vibrations. Hirshfeld's charges and spins rest on spherical, spin-restricted Hartree–Fock atoms in their ground configurations, with fractional fillings.", "search": "A neutral's shapes, conformers and spins were searched with the learned potential OrbMol-v2, and then with DFT. Each ion was relaxed in its likely spins, first in def2-SVP, from the neutral's structure, from forms that the potential proposed and, with up to 8 atoms, from stretched and bent ones. NMe2⁺ also started with a hydrogen moved on to the radical's N, O or S. An ion is given in the lowest form that any start reached, even if its bonds changed. Other isomers weren't searched for, and may lie lower.", "energies": "Differences of single points on those structures, with all electrons and scalar relativity (X2C), in x2c-TZVPPall with diffuse s, p and d functions (on H, x2c-TZVPall with a diffuse s). Each electronic state is the lowest found in ωB97X-D3(BJ), and the other methods start from it. Open shells are unrestricted, and so is a singlet where that was found to lower it. The main method is ωB97M-V, whose VV10 term is added after convergence, and B2GP-PLYP is a double hybrid. Each species has the spin that is lowest in ωB97M-V, unless all three other functionals put another lower. PBE0, and r²SCAN more so, tend to spread a hole or an extra electron too widely, which makes such ions too stable. An anion counts only if it holds its electron, in ωB97M-V and at its own structure, since the energy of one that doesn't depends on the basis.", "shared_terms": "Every method's value includes the same spin–orbit shift, from two-component X2C with Boettger's screening, in a split-valence basis, with 30% exact and 70% non-collinear Slater exchange, whose spin part is scaled where a transition metal's spin would otherwise change. In tests that scaling itself lowered a state by up to 0.14 eV (2% of an ionisation energy), and which states had it isn't recorded. The shift can also miss much of a degenerate level's lowering, which matters most in small radicals of heavy metals. Adiabatic values and thresholds are for 0 K, with the same unscaled zero-point energies. Vertical ones have none. An affinity is positive where the anion lies below the neutral.", "neutrals_whose_search_was_refined_in_PBE0-D3(BJ)_in_dft": ["ZrCl(NMe2)2", "Zr(NMe2)2", "NMe2"]}, "checks_against_measurements": ["On 24 measured vertical ionisation energies of transition metals' compounds (d⁰ and d¹⁰ halides and oxides, metallocenes and two carbonyls), ωB97M-V is off by a mean of 0.22 eV (2.3%), which passes the limit of 5% that was set beforehand, as do its trends. It had no case like this one, so this counts as unchecked.", "On 23 measured adiabatic ionisation energies of transition metals' compounds (small oxides, carbonyls, Cp compounds and three monofluorides), ωB97M-V is off by a mean of 0.22 eV (2.9%), which passes the limit of 5% that was set beforehand, as do its trends. It had no case like this one, so this counts as unchecked.", "On 36 measured adiabatic electron affinities of transition metals' compounds (mostly oxides and carbonyls, with only two halides), ωB97M-V is off by a mean of 0.20 eV (9.8%), which passes the limit of 12% that was set beforehand, as do its trends. It had no case like this one, so this counts as unchecked.", "On 14 measured vertical detachment energies (two thirds of them of metal halides' closed-shell anions), ωB97M-V is off by a mean of 0.13 eV (2.7%), but that is too few to judge. It gave no value for 1 more. Its mean signed error is -2.0%, and its largest is 0.22 eV. Its differences between related molecules are 17% off, and 5 of the 5 that are clearly not zero have the right sign. The other methods' mean errors are PBE0-D3(BJ) 11.1% on 14, r²SCAN-D4 15.0% on 14, B2GP-PLYP-D3(BJ) 5.4% on 14, CCSD(T) 1.2% on 14.", "On 16 measured thresholds of dissociative ionisation (of halomethanes, three hydrides and three carbonyls), ωB97M-V is off by a mean of 0.25 eV (2.1%), which passes the limit of 3% that was set beforehand, as do its trends. It had no case like this one, so this counts as unchecked.", "Vertical affinities and the other thresholds have no check of their own."], "check_of_the_search": "120 of these molecules, of up to 25 atoms, were drawn at random and calculated again from other starts, with twice the search. Of 63 main-group ones, 59 kept their ionisation energies and adiabatic affinity within 0.05 eV (about 0.5% of an ionisation energy), and in 1 a value changed by over 0.2 eV or only one search found the ion. Of 57 with a transition metal, 54 kept their ionisation energies and adiabatic affinity within 0.05 eV (about 0.5% of an ionisation energy), and in none a value changed by over 0.2 eV or only one search found the ion.", "check_in_a_second_code": "Psi4 1.11 repeated ωB97M-V's single points for 56 small molecules drawn at random, from its own first guess and with no search for the electronic state. Of 99 adiabatic ionisation energies and affinities, 88 agree within 0.02 eV (about 0.2% of an ionisation energy, or 1% of an affinity), and 9 differ by over 0.1 eV. In 8 of those Psi4's total energies are the higher, as they would be if it stopped in a higher state. The median difference is 0.3 meV. ", "doubts": ["Some of these results are doubtful; see the notes after them."], "ionisation": {"vertical_ionisation_energy": {"eV": {"ωB97M-V": 6.02, "PBE0-D3(BJ)": 5.98, "r²SCAN-D4": 5.97, "B2GP-PLYP-D3(BJ)": 5.91}, "agreement": "They agree on its sign, and span 0.11 eV (2% of ωB97M-V's).", "of_which_eV": {"spin–orbit": 0.0}}, "adiabatic_ionisation_energy": {"eV": {"ωB97M-V": 5.94, "PBE0-D3(BJ)": 5.91, "r²SCAN-D4": 5.94, "B2GP-PLYP-D3(BJ)": 5.86}, "agreement": "They agree on its sign, and span 0.08 eV (1% of ωB97M-V's).", "of_which_eV": {"zero-point": 0.04, "spin–orbit": 0.0}}, "the_ion's_relaxation_from_the_neutral's_structure_in_ωB97M-V_eV": -0.12, "the_orbital_that_is_emptied_in_ωB97M-V": {"percent_on": {"Zr 4d": 68, "Zr 5s": 28}, "rms_radius_Å": 1.7, "without_that_electron_it_is_a": "singlet"}}, "attachment": {"vertical_electron_affinity": {"eV": {"ωB97M-V": 0.26, "PBE0-D3(BJ)": 0.21, "r²SCAN-D4": 0.18, "B2GP-PLYP-D3(BJ)": 0.36}, "agreement": "They agree on its sign, and span 0.18 eV (69% of ωB97M-V's).", "of_which_eV": {"spin–orbit": 0.0}}, "adiabatic_electron_affinity": {"eV": {"ωB97M-V": 0.4, "PBE0-D3(BJ)": 0.28, "r²SCAN-D4": 0.26, "B2GP-PLYP-D3(BJ)": 0.41}, "agreement": "They agree on its sign, and span 0.15 eV (37% of ωB97M-V's).", "of_which_eV": {"zero-point": 0.06, "spin–orbit": 0.0}}, "anion's_vertical_detachment_energy": {"eV": {"ωB97M-V": 0.47, "PBE0-D3(BJ)": 0.37, "r²SCAN-D4": 0.33, "B2GP-PLYP-D3(BJ)": 0.49}, "agreement": "They agree on its sign, and span 0.16 eV (34% of ωB97M-V's).", "of_which_eV": {"spin–orbit": 0.0}}, "the_ion's_relaxation_from_the_neutral's_structure_in_ωB97M-V_eV": -0.08, "the_extra_electron's_orbital_in_the_relaxed_anion_in_ωB97M-V": {"percent_on": {"Zr 4d": 56, "Zr 5s": 37, "beyond the free atoms' filled and partly filled shells": 4}, "rms_radius_Å": 2.3, "without_that_electron_it_is_a": "doublet"}}, "breaking": {"a_threshold_is": "The least energy that an electron has to bring, for two parts at rest in their lowest forms. An ion can appear later than that, since no barrier or rate of breaking is calculated, and attachment happens only at the molecule's resonances, which aren't calculated either. A negative threshold means that the step gives out energy. To break a bond into neutrals or an ion pair, an electron usually has to excite the molecule first, which can take several eV more than the energy given. Only the breaks that are listed were calculated, and another, such as one within a ligand or the loss of H2 or HX, may need less.", "breaks": [{"parts": [{"species": "Zr(NMe2)2", "name": "bis(dimethylamido)zirconium", "spins": {"Zr(NMe2)2": "singlet", "Zr(NMe2)2⁺": "doublet", "Zr(NMe2)2⁻": "doublet"}, "in_ωB97M-V_eV": {"adiabatic ionisation energy": 5.49, "adiabatic electron affinity": 0.36}}, {"species": "Cl", "name": "chlorine atom", "spins": {"Cl": "doublet", "Cl⁺": "triplet", "Cl⁻": "singlet"}, "in_ωB97M-V_eV": {"adiabatic ionisation energy": 12.99, "adiabatic electron affinity": 3.59}}], "thresholds": [{"bond dissociation energy at 0 K": "ZrCl(NMe2)2 → Zr(NMe2)2 + Cl", "eV": {"ωB97M-V": 5.46, "PBE0-D3(BJ)": 5.45, "r²SCAN-D4": 5.49, "B2GP-PLYP-D3(BJ)": 5.54}, "agreement": "They agree on its sign, and span 0.09 eV (2% of ωB97M-V's).", "of_which_eV": {"zero-point": -0.05, "spin–orbit": -0.05}}, {"dissociative ionisation": "e⁻ + ZrCl(NMe2)2 → Zr(NMe2)2⁺ + Cl + 2 e⁻", "eV": {"ωB97M-V": 10.94, "PBE0-D3(BJ)": 10.86, "r²SCAN-D4": 10.91, "B2GP-PLYP-D3(BJ)": 10.87}, "agreement": "They agree on its sign, and span 0.08 eV (1% of ωB97M-V's).", "of_which_eV": {"zero-point": -0.02, "spin–orbit": -0.04}, "dissociation_energy_of_ZrCl(NMe2)2⁺_into_these_in_ωB97M-V_eV": 5.0}, {"dissociative ionisation": "e⁻ + ZrCl(NMe2)2 → Zr(NMe2)2 + Cl⁺ + 2 e⁻", "eV": {"ωB97M-V": 18.44, "PBE0-D3(BJ)": 18.43, "r²SCAN-D4": 18.52, "B2GP-PLYP-D3(BJ)": 18.43}, "agreement": "They agree on its sign, and span 0.09 eV (0% of ωB97M-V's).", "of_which_eV": {"zero-point": -0.05, "spin–orbit": -0.03}, "dissociation_energy_of_ZrCl(NMe2)2⁺_into_these_in_ωB97M-V_eV": 12.5}, {"dissociative attachment": "e⁻ + ZrCl(NMe2)2 → Zr(NMe2)2⁻ + Cl", "eV": {"ωB97M-V": 5.1, "PBE0-D3(BJ)": 5.14, "r²SCAN-D4": 5.18, "B2GP-PLYP-D3(BJ)": 5.22}, "agreement": "They agree on its sign, and span 0.12 eV (2% of ωB97M-V's).", "of_which_eV": {"zero-point": -0.09, "spin–orbit": -0.04}, "dissociation_energy_of_ZrCl(NMe2)2⁻_into_these_in_ωB97M-V_eV": 5.5}, {"dissociative attachment": "e⁻ + ZrCl(NMe2)2 → Zr(NMe2)2 + Cl⁻", "eV": {"ωB97M-V": 1.87, "PBE0-D3(BJ)": 1.93, "r²SCAN-D4": 1.92, "B2GP-PLYP-D3(BJ)": 2.04}, "agreement": "They agree on its sign, and span 0.17 eV (9% of ωB97M-V's).", "of_which_eV": {"zero-point": -0.05, "spin–orbit": -0.01}, "dissociation_energy_of_ZrCl(NMe2)2⁻_into_these_in_ωB97M-V_eV": 2.27}, {"ion pair": "e⁻ + ZrCl(NMe2)2 → Zr(NMe2)2⁺ + Cl⁻ + e⁻", "eV": {"ωB97M-V": 7.35, "PBE0-D3(BJ)": 7.34, "r²SCAN-D4": 7.34, "B2GP-PLYP-D3(BJ)": 7.37}, "agreement": "They agree on its sign, and span 0.03 eV (0% of ωB97M-V's).", "of_which_eV": {"zero-point": -0.02, "spin–orbit": 0.0}}]}, {"parts": [{"species": "ZrCl(NMe2)", "name": "chloro(dimethylamido)zirconium", "spins": {"ZrCl(NMe2)": "triplet", "ZrCl(NMe2)⁺": "doublet", "ZrCl(NMe2)⁻": "doublet"}, "in_ωB97M-V_eV": {"adiabatic ionisation energy": 6.13, "adiabatic electron affinity": 0.92}}, {"species": "NMe2", "name": "dimethylaminyl radical", "spins": {"NMe2": "doublet", "NMe2⁺": "singlet", "NMe2⁻": "singlet"}, "in_ωB97M-V_eV": {"adiabatic ionisation energy, to NMe2⁺ (rearranged)": 5.76, "adiabatic electron affinity": 0.47}, "notes": ["NMe2⁺ has 1 stretched or broken C–H bond (1.97 Å) and 1 new N–H contact at a bonding distance (1.02 Å).", "In the search's def2-SVP, the lowest form with the neutral's bonds is a triplet 3.2 eV higher, which may not be a minimum."]}], "thresholds": [{"bond dissociation energy at 0 K": "ZrCl(NMe2)2 → ZrCl(NMe2) + NMe2", "eV": {"ωB97M-V": 4.03, "PBE0-D3(BJ)": 3.91, "r²SCAN-D4": 3.82, "B2GP-PLYP-D3(BJ)": 4.14}, "agreement": "They agree on its sign, and span 0.32 eV (8% of ωB97M-V's).", "of_which_eV": {"zero-point": -0.11, "spin–orbit": -0.01}}, {"dissociative ionisation": "e⁻ + ZrCl(NMe2)2 → ZrCl(NMe2)⁺ + NMe2 + 2 e⁻", "eV": {"ωB97M-V": 10.16, "PBE0-D3(BJ)": 10.09, "r²SCAN-D4": 9.98, "B2GP-PLYP-D3(BJ)": 10.26}, "agreement": "They agree on its sign, and span 0.28 eV (3% of ωB97M-V's).", "of_which_eV": {"zero-point": -0.1, "spin–orbit": 0.0}, "dissociation_energy_of_ZrCl(NMe2)2⁺_into_these_in_ωB97M-V_eV": 4.22}, {"dissociative ionisation": "e⁻ + ZrCl(NMe2)2 → ZrCl(NMe2) + NMe2⁺ (rearranged) + 2 e⁻", "eV": {"ωB97M-V": 9.79, "PBE0-D3(BJ)": 9.8, "r²SCAN-D4": 9.81, "B2GP-PLYP-D3(BJ)": 9.87}, "agreement": "They agree on its sign, and span 0.08 eV (1% of ωB97M-V's).", "of_which_eV": {"zero-point": 0.03, "spin–orbit": -0.01}, "dissociation_energy_of_ZrCl(NMe2)2⁺_into_these_in_ωB97M-V_eV": 3.85}, {"dissociative attachment": "e⁻ + ZrCl(NMe2)2 → ZrCl(NMe2)⁻ + NMe2", "eV": {"ωB97M-V": 3.11, "PBE0-D3(BJ)": 3.2, "r²SCAN-D4": 3.12, "B2GP-PLYP-D3(BJ)": 3.3}, "agreement": "They agree on its sign, and span 0.19 eV (6% of ωB97M-V's).", "of_which_eV": {"zero-point": -0.15, "spin–orbit": -0.02}, "dissociation_energy_of_ZrCl(NMe2)2⁻_into_these_in_ωB97M-V_eV": 3.51}, {"dissociative attachment": "e⁻ + ZrCl(NMe2)2 → ZrCl(NMe2) + NMe2⁻", "eV": {"ωB97M-V": 3.57, "PBE0-D3(BJ)": 3.51, "r²SCAN-D4": 3.42, "B2GP-PLYP-D3(BJ)": 3.68}, "agreement": "They agree on its sign, and span 0.26 eV (7% of ωB97M-V's).", "of_which_eV": {"zero-point": -0.19, "spin–orbit": -0.01}, "dissociation_energy_of_ZrCl(NMe2)2⁻_into_these_in_ωB97M-V_eV": 3.97}, {"ion pair": "e⁻ + ZrCl(NMe2)2 → ZrCl(NMe2)⁻ + NMe2⁺ (rearranged) + e⁻", "eV": {"ωB97M-V": 8.86, "PBE0-D3(BJ)": 9.09, "r²SCAN-D4": 9.11, "B2GP-PLYP-D3(BJ)": 9.03}, "agreement": "They agree on its sign, and span 0.25 eV (3% of ωB97M-V's).", "of_which_eV": {"zero-point": 0.0, "spin–orbit": -0.02}}]}], "notes": ["In ωB97M-V the lowest dissociative ionisation here is e⁻ + ZrCl(NMe2)2 → ZrCl(NMe2) + NMe2⁺ (rearranged) + 2 e⁻, at 9.79 eV. It's the lowest in the other methods too.", "Of the thresholds given, the lowest whose ion keeps its own bonds is e⁻ + ZrCl(NMe2)2 → ZrCl(NMe2)⁺ + NMe2 + 2 e⁻, at 10.16 eV.", "In ωB97M-V the lowest dissociative attachment here is e⁻ + ZrCl(NMe2)2 → Zr(NMe2)2 + Cl⁻, at 1.87 eV. It's the lowest in the other methods too."]}, "structures": [{"species": "ZrCl(NMe2)2", "spin": "doublet", "⟨S²⟩_in_ωB97M-V": 0.75, "in_ωB97X-D3(BJ)": {"parts": [{"part": "Zr", "count": 1, "Hirshfeld_charge_e": 0.51, "Hirshfeld_spin": 0.95}, {"part": "Cl", "count": 1, "distances_Å": {"Zr–Cl": 2.392}, "Hirshfeld_charge_e": -0.28, "Hirshfeld_spin": 0.02}, {"part": "NMe2", "count": 2, "distances_Å": {"Zr–N": 2.017}, "Hirshfeld_charge_e": -0.12, "Hirshfeld_spin": 0.02}], "angles_degrees": {"Cl–Zr–N": [120], "N–Zr–N": [120]}, "zero_point_energy_eV": 4.488, "atoms_Å": "Zr 0.000 0.000 0.000; Cl -1.951 -0.796 1.132; C 2.189 2.258 0.237; N 0.994 1.600 0.720; C 0.450 2.217 1.920; H 1.996 3.317 -0.020; H 2.999 2.237 0.991; H 2.568 1.760 -0.670; H -0.459 1.685 2.253; H 1.173 2.190 2.757; H 0.169 3.273 1.745; C 1.783 -0.656 -2.518; N 0.642 -0.931 -1.670; C -0.146 -2.066 -2.125; H 2.350 0.209 -2.140; H 2.477 -1.518 -2.557; H 1.474 -0.425 -3.555; H 0.452 -2.996 -2.144; H -1.004 -2.238 -1.452; H -0.552 -1.899 -3.141"}}, {"species": "ZrCl(NMe2)2⁺", "spin": "singlet", "spins_relaxed": ["singlet", "triplet"], "starts_relaxed": {"by the learned potential": 29, "by DFT": 3}, "in_ωB97X-D3(BJ)": {"parts": [{"part": "Zr", "count": 1, "Hirshfeld_charge_e": 0.97}, {"part": "Cl", "count": 1, "distances_Å": {"Zr–Cl": 2.335}, "Hirshfeld_charge_e": -0.16}, {"part": "NMe2", "count": 2, "distances_Å": {"Zr–N": 1.959}, "Hirshfeld_charge_e": 0.09}], "angles_degrees": {"Cl–Zr–N": [118], "N–Zr–N": [118]}, "zero_point_energy_eV": 4.531, "atoms_Å": "Zr 0.000 0.000 0.000; Cl -2.096 -0.533 0.879; C 2.000 2.392 0.034; N 0.842 1.677 0.563; C 0.206 2.358 1.700; H 1.703 3.387 -0.337; H 2.761 2.525 0.821; H 2.458 1.837 -0.797; H -0.658 1.780 2.071; H 0.922 2.475 2.530; H -0.159 3.354 1.401; C 1.602 -0.434 -2.643; N 0.502 -0.754 -1.737; C -0.381 -1.813 -2.246; H 2.247 0.347 -2.217; H 2.220 -1.328 -2.828; H 1.213 -0.071 -3.608; H 0.186 -2.744 -2.410; H -1.192 -2.027 -1.528; H -0.847 -1.507 -3.197"}}, {"species": "ZrCl(NMe2)2⁻", "spin": "singlet", "spins_relaxed": ["singlet", "triplet"], "electronic_energies_of_other_low_spins_over_this_one_eV": {"triplet": {"ωB97M-V": 0.35, "PBE0-D3(BJ)": 0.17, "r²SCAN-D4": 0.13, "B2GP-PLYP-D3(BJ)": 0.44}}, "starts_relaxed": {"by the learned potential": 50, "by DFT": 4}, "in_ωB97X-D3(BJ)": {"parts": [{"part": "Zr", "count": 1, "Hirshfeld_charge_e": 0.07}, {"part": "Cl", "count": 1, "distances_Å": {"Zr–Cl": 2.429}, "Hirshfeld_charge_e": -0.38}, {"part": "NMe2", "count": 2, "distances_Å": {"Zr–N": 2.064}, "Hirshfeld_charge_e": -0.36}], "angles_degrees": {"Cl–Zr–N": [121, 127], "N–Zr–N": [111]}, "zero_point_energy_eV": 4.431, "atoms_Å": "Zr 0.000 0.000 0.000; Cl -1.918 -0.998 1.108; C 1.508 2.071 1.960; N 1.140 1.589 0.657; C 1.625 2.430 -0.413; H 2.612 2.118 2.094; H 1.113 3.094 2.159; H 1.113 1.400 2.740; H 1.263 2.059 -1.391; H 1.269 3.479 -0.326; H 2.738 2.460 -0.453; C 2.205 -0.702 -2.106; N 0.848 -0.887 -1.658; C 0.120 -1.838 -2.461; H 2.748 -0.023 -1.428; H 2.771 -1.658 -2.128; H 2.256 -0.270 -3.132; H 0.597 -2.844 -2.455; H -0.909 -1.959 -2.079; H 0.036 -1.517 -3.523"}}], "notes_on_the_results": {"doubts": ["The methods disagree on the spin of Zr(NMe2)2: the triplet is lower in r²SCAN-D4, by up to 0.03 eV. The relaxed Zr(NMe2)2 is taken as the singlet in every method.", "In ωB97M-V, Zr(NMe2)2 is a mixture of spins (⟨S²⟩ is 0.52, against 0.00 for a pure singlet), and no energy is corrected for that.", "In the reference determinant of B2GP-PLYP-D3(BJ), Zr(NMe2)2⁻ is a mixture of spins (⟨S²⟩ is 0.98, against 0.75 for a pure doublet), which makes B2GP-PLYP-D3(BJ) less sure.", "The methods disagree on the spin of ZrCl(NMe2): the singlet is lower in ωB97M-V, by up to 0.02 eV. The relaxed ZrCl(NMe2) is taken as the triplet in every method."]}, "run_times": ["ωB97X-D3(BJ) relaxations of a neutral species, with its vibrations, and its single points in four functionals and with spin–orbit coupling, and its ions at that structure, its Hartree–Fock orbitals and its dipole in small fields, in PySCF, 3 runs (11 to 20 atoms): 1,417 to 2,030 s each on 8 vCPUs (AMD EPYC).", "search over the ions' shapes, conformers and spins, with the learned potential OrbMol-v2, 4 runs (9 to 20 atoms): 64 to 119 s each on 4 vCPUs (AMD EPYC, Intel Xeon).", "ωB97X-D3(BJ) relaxations of a cation, with its vibrations, and its single points in four functionals and with spin–orbit coupling, in PySCF, 3 runs (11 to 20 atoms): 546 to 1,878 s each on 8 vCPUs (AMD EPYC).", "ωB97X-D3(BJ) relaxations of an anion, with its vibrations, and its single points in four functionals and with spin–orbit coupling, in PySCF, 3 runs (11 to 20 atoms): 1,760 to 3,645 s each on 8 vCPUs (AMD EPYC).", "ωB97X-D3(BJ) relaxations of a neutral species, with its vibrations, and its single points in four functionals and with spin–orbit coupling, and its ions at that structure, its Hartree–Fock orbitals and its dipole in small fields, in PySCF, 2 runs (1 to 9 atoms): 20 to 333 s each on 4 vCPUs (AMD EPYC).", "ωB97X-D3(BJ) relaxations of a cation, with its vibrations, and its single points in four functionals and with spin–orbit coupling, in PySCF, 2 runs (1 to 9 atoms): 14 to 185 s each on 4 vCPUs (AMD EPYC, Intel Xeon).", "ωB97X-D3(BJ) relaxations of an anion, with its vibrations, and its single points in four functionals and with spin–orbit coupling, in PySCF, 2 runs (1 to 9 atoms): 13 to 236 s each on 4 vCPUs (AMD EPYC).", "search over shapes, conformers and spins, with the learned potential OrbMol-v2 (11 atoms): 44 s on 4 vCPUs (AMD EPYC)."]}